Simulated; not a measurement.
{"formula": "Na3Sr2NpO6", "space_group": "C2/m", "property": "effective masses", "method": {"name": "r²SCAN without spin–orbit coupling or phonons, as the bare bands' conductivity masses, averaged over each edge's carriers at 300 K", "program": "The DFT code and BoltzTraP2 26.3.1"}, "notes": ["A carrier's mass is the harmonic mean over directions.", "The distance to the next band is the least at one k-point, among the states within 0.1 eV of the edge.", "A density-of-states mass is that of one band with both spins which would hold as many carriers.", "The moments are held in their order, which a real crystal may have lost at 300 K. Another order, even of nearly the same energy, can halve or double a heavy mass.", "Values are capped at 50 mₑ. A heavier mass is only rough, and the interpolation's noise can make it far too light.", "In reality an actinide's 5f bands are much changed by spin–orbit coupling and by correlation, which are left out, so the figures for any edge that is made of them are only a rough guide.", "Coordinates of k are in the reciprocal axes of the conventional cell.", "The remaining notes are on the crystal's structure and ground state.", "A partly filled 5f shell has several states in r²SCAN, and a calculation can end in one that is up to 0.1 eV per atom above the lowest, with another gap and another ranking of the magnetic orders.", "The ground state's moments on neptunium are the spins alone, without the orbital moments that spin–orbit coupling brings. The real moments on neptunium, and their order, may be quite different, or they may vanish.", "r²SCAN puts the filled 5f levels of neptunium too high and the empty ones too low, so the real gap may be much wider than r²SCAN's, as it was by 1.5 to 2 eV in our tests of three dioxides.", "With spin–orbit coupling a gap in r²SCAN is usually too narrow, so it needn't be nearer the real one than the gap without.", "r²SCAN can choose the wrong magnetic order, or give one to a crystal that really has none."], "caution": "Some of these results are doubtful; see the notes after them.", "values": {"electron_mass_mₑ": 17, "electron_masses_by_direction_mₑ": {"at 3° from a": 9.8, "along b": 16, "at 3° from the normal to the ab plane": "over 50"}, "electron_density_of_states_mass_mₑ": 9.0, "effective_density_of_conduction_states_at_300_K_per_cm3": 6.7e+20, "conduction_bottom_at": "zone-boundary point k = (0, 0, 0.5)", "distance_to_the_next_conduction_band_of_its_spin_eV": 0.0, "distance_to_the_conduction_bottom_of_the_other_spin_eV": 0.45, "hole_mass_mₑ": 23, "hole_masses_by_direction_mₑ": {"at 13° from [10−1]": 13, "at 10° from [101]": 28, "along b": "over 50"}, "hole_density_of_states_mass_mₑ": 12, "effective_density_of_valence_states_at_300_K_per_cm3": 9.9e+20, "valence_top_at": "near k = (0.64, 0, −0.42)", "distance_to_the_next_valence_band_of_its_spin_eV": 0.49, "distance_to_the_valence_top_of_the_other_spin_eV": 2.11}, "structure": {"cell": {"a": 6.171, "b": 10.715, "c": 5.875, "beta": 110.31}, "sites": [["Na", "2a", 0, 0, 0], ["Na", "4g", 0, 0.3456, 0], ["Sr", "4h", 0, 0.1681, 0.5], ["Np", "2d", 0, 0.5, 0.5], ["O", "4i", 0.2773, 0, 0.7112], ["O", "8j", 0.2202, 0.3548, 0.7227]], "relaxed_in": "r²SCAN", "starting_structure": "a calculated one from the Alexandria database"}, "ground_state": {"method": "r²SCAN", "program": "dft", "energy_above_hull_meV_per_atom": 17, "magnetic_order": "ferromagnetic", "kind_of_order_is_decided_in_this_method": false}, "notes_on_the_results": {"notes": ["Electrons, whose edge lies at the zone-boundary point k = (0, 0, 0.5): 9.85 mₑ at 3° from a, 16.4 along b and 74 at 3° from the normal to the ab plane, with a harmonic mean of 17.1. Their density-of-states mass, that of one band with both spins which would hold as many carriers as all their valleys do, is 8.97 mₑ. At the edge's own wavevector, the next band of its spin lies 0.05 eV higher. Among the states within 0.1 eV of the edge, that vertical distance falls to zero. The other spin's edge lies about 0.45 eV higher.", "Holes, whose edge lies at a point near k = (0.64, 0, −0.42): 12.6 mₑ at 13° from [10−1], 27.7 at 10° from [101] and 59 along b, with a harmonic mean of 22.7. Their density-of-states mass, that of one band with both spins which would hold as many carriers as all their valleys do, is 11.6 mₑ. At the edge's own wavevector, the next band of its spin lies 0.62 eV lower. Among the states within 0.1 eV of the edge, that vertical distance falls to about 0.49 eV. The other spin's edge lies about 2.11 eV lower.", "The gap of these bands, 1.13 eV, is well under HSE06's, 3.12, so their edges may be other states than the real ones, or have other shapes.", "The remaining notes are on the crystal's structure and ground state.", "The magnetic order is undecided, since the lowest states are too close to rank with confidence."], "on_the_method": {"known_error": "We have no test on magnets or on bands as narrow as its electrons' and holes', whose masses depend strongly on the functional, and whose real carriers often hop as small polarons."}}, "run_times": {"this_property": ["r²SCAN single point with band energies, 5 runs (12 atoms, 240 k-points, spin-polarised): from 29 s (bands at 298 k-points) to 55 s (bands at 320 k-points) on 16 vCPUs, summing to 3.2 min.", "BoltzTraP2, band interpolation and Boltzmann transport (12 atoms, 6 bands, 352 irreducible k-points): 4 s on 4 vCPUs (AMD EPYC).", "Together these used 51 vCPU-minutes."]}}